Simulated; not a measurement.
{"formula": "TiAu6Al2", "space_group": "Fmmm", "property": "relaxed structure and formation energy", "method": {"name": "r²SCAN", "program": "our DFT code", "known_error": "On alloys and other crystals with few anions or none in our tests, it missed measured formation enthalpies by 0.05 eV per atom and volumes by 1.5% on average. Its competing phases and elements may have used any of our builds. Put on one zero, their energies agreed within 0.13 meV per atom in nine of ten, but about one magnetic run in fifty ended in another state."}, "notes": ["A learned potential took the relaxation's first steps, and DFT finished it. No distortion of lower symmetry was looked for, except any that an order of spins or orbitals brings, so the crystal may be unstable against one.", "The values with spin–orbit coupling rest on a further run, with no atom moved. All the others leave it out. In our tests on six compounds, our DFT code and VASP differed by 0.01 eV per atom on average in the coupling's effect on the formation energy.", "The hull is built from a list of measured and predicted phases of these elements, in the same method. Most of those were relaxed by a learned potential and then loosely by DFT, which in a few left the potential's cell as it was.", "In our tests the cohesive energies of 22 transition metals missed by 0.4 eV per atom on average, and a compound carries its elements' errors in proportion.", "The states at the Fermi level are averaged over about 0.1 eV.", "A label such as Au1 counts that element's sites, in the structure's order.", "The formation energy is relative to ω-Ti (lower in r²SCAN than its usual form), fcc Au and fcc Al.", "Our list of phases has no other structure of this formula, so none was compared."], "values": {"formation_energy_eV_per_atom": -0.385, "energy_above_hull_meV_per_atom": 8, "cohesive_energy_eV_per_atom": 3.99, "band_gap_eV": 0.0, "states_at_fermi_level_per_eV_per_atom": 0.24, "unenhanced_sommerfeld_coefficient_mJ_per_K2_per_mol_of_atoms": 0.56, "density_g_per_cm3": 14.33, "volume_Å3_per_atom": 16.52, "magnetic_order": "none", "formation_energy_with_spin_orbit_eV_per_atom": -0.412, "band_gap_with_spin_orbit_eV": 0.0, "states_at_fermi_level_with_spin_orbit_per_eV_per_atom": 0.24, "dimensions_of_bonding": 3, "is_polar": false, "nearest_neighbours_Å": {"Au–Au": 2.73, "Au–Al": 2.74, "Ti–Au": 2.77}, "neighbours": {"Ti": "10 Au (4 at 2.77, 4 at 2.80 and 2 at 2.90 Å)", "Au1": "2 Al at 2.74 Å, 3 Ti (2 at 2.77 and 1 at 2.90 Å) and 5 Au (2 at 2.81, 1 at 2.82 and 2 at 2.89 Å)", "Au2": "5 Au at 2.73 to 2.89 Å, 4 Al (2 at 2.75, 1 at 2.81 and 1 at 2.94 Å) and 1 Ti at 2.80 Å", "Al": "10 Au at 2.74 to 2.94 Å"}, "shortest_distances_of_other_pairs_Å": {"Ti–Al": 3.34, "Al–Al": 3.5}, "lowest_mixture_of_other_formulas": [{"formula": "TiAu4Al", "space_group": "Cmmm", "share_of_atoms": 0.667, "formation_energy_eV_per_atom": -0.428, "structure_is_by_analogy": true}, {"formula": "Au7Al4", "space_group": "P2_1/m", "share_of_atoms": 0.222, "formation_energy_eV_per_atom": -0.349, "structure_is_from": "our own calculations"}, {"formula": "Au8Al3", "space_group": "R-3c", "share_of_atoms": 0.111, "formation_energy_eV_per_atom": -0.274, "structure_is_from": "the Materials Project"}], "energy_above_that_mixture_meV_per_atom": 8}, "structure": {"cell": {"a": 4.76, "b": 8.613, "c": 14.506}, "sites": [["Ti", "4a", 0, 0, 0], ["Au", "8h", 0, 0.3364, 0], ["Au", "16m", 0, 0.1586, 0.1686], ["Al", "8i", 0, 0, 0.3383]], "relaxed_in": "r²SCAN", "before_relaxation": {"source": "a guess, made by putting other elements into another crystal's structure, and relaxing or resizing it with learned potentials", "space_group": "Fmmm", "cell": {"a": 4.742, "b": 8.716, "c": 14.435}, "sites": [["Ti", "4a", 0, 0, 0], ["Au", "8h", 0, 0.338, 0], ["Au", "16m", 0, 0.1569, 0.1694], ["Al", "8i", 0, 0, 0.3383]]}}, "notes_on_the_results": {"notes": ["The relaxed crystal is itself among the listed phases, one built by analogy with a form of MnAu₆Al₂.", "No lower state came from starting with parallel or opposed spins.", "Its electrons could fill whole bands, but these overlap the next by at least 1.15 eV."]}, "run_times": {"relaxation_and_ground_state": ["The learned potential PET-MAD, first guess at the structure, which DFT may not use (9 atoms): 10 s on 4 vCPUs (Intel Xeon).", "Our DFT code, r²SCAN single point, 7 runs (9 atoms): from 8 s (240 k-points, light settings) to 18 s (648 k-points) on 4 vCPUs (AMD EPYC), summing to 90 s.", "Our DFT code, r²SCAN single point, 4 runs (18 atoms, spin-polarised, light settings): from 13 s (120 k-points) to 25 s (128 k-points) on 16 vCPUs (AMD EPYC), summing to 67 s.", "Our DFT code, r²SCAN relaxation, 2 runs (9 atoms): 13 s (320 k-points, 6 steps) and 13 s (648 k-points, 5 steps) on 16 vCPUs (AMD EPYC).", "Our DFT code, r²SCAN single point with band energies (9 atoms, 324 k-points, bands at 259 k-points): 13 s on 16 vCPUs (AMD EPYC).", "Our DFT code, r²SCAN single point with density of states (9 atoms, 144 k-points, 1,152-point k-mesh for the density of states): 11 s on 16 vCPUs (AMD EPYC).", "Our DFT code, r²SCAN+SOC single point with density of states (9 atoms, 144 k-points, 1,152-point k-mesh for the density of states): 31 s on 16 vCPUs (AMD EPYC).", "Together these used 46 vCPU-minutes."]}}